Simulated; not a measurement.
{"formula": "CsHg2AlSe4", "space_group": "I222", "property": "spin–orbit splittings at the band edges", "method": {"name": "r²SCAN with spin–orbit coupling", "program": "dft", "known_error": "In our tests on 11 semiconductors with no atom heavier than tellurium, r²SCAN's split-off energies were typically 5% under the measured ones (in Carrier and Wei, arXiv:cond-mat/0403409), while its gaps are usually too narrow, and its spin splittings have had only one test against measurement (Sakano et al., arXiv:1205.3005)."}, "notes": ["The bands, and so the gap, were made self-consistent with spin–orbit coupling, with no atom moved.", "Coordinates of k are in the reciprocal axes of the conventional cell.", "The remaining notes are on the crystal's structure and ground state.", "The gap in r²SCAN+rVV10 is typically 20 to 30% too narrow, by our tests."], "values": {"r²SCAN_gap_without_the_coupling_eV": 1.68, "r²SCAN_gap_with_the_coupling_eV": 1.67, "valence_top_at": "near k = (0.01, 0, 0.92)", "conduction_bottom_at": "Γ", "valence_spin_splitting_meV": 28, "valence_spin_splitting_coefficient_α_eV_Å": 0.25, "conduction_spin_splitting_meV": 0, "conduction_spin_splitting_coefficient_α_eV_Å": 0.11}, "structure": {"cell": {"a": 6.664, "b": 8.314, "c": 9.054}, "sites": [["Cs", "2a", 0, 0, 0], ["Hg", "4j", 0, 0.5, 0.1734], ["Al", "2c", 0, 0, 0.5], ["Se", "8k", 0.1998, 0.1752, 0.3483]], "relaxed_in": "r²SCAN+rVV10", "starting_structure": "a calculated one from the Alexandria database"}, "ground_state": {"method": "r²SCAN+rVV10", "program": "dft", "energy_above_hull_meV_per_atom": 28, "magnetic_order": "none"}, "notes_on_the_results": {"notes": ["Without the coupling, neither edge is a threefold level that lies clear of the other bands, so no split-off energy is given.", "Spins at the valence edge: the band's two branches lie 28 meV apart. The edge lies 0.058 Å⁻¹ from the zone-boundary point k = (0, 0, 1), where time reversal makes them meet, and 5.5 meV higher than the band there. Near that point they part by 2αk, with a linear coefficient α of 0.25 eV Å along [0 0 1], 0.19 along [1 0 0], and next to nothing at right angles to both. The spins turn the opposite way to k as k goes round the point, in Dresselhaus's pattern. Their component along any one axis makes up at most 63% of their squared length, with each direction of k weighted by its splitting squared. Rashba's pattern makes up 0% of the spins' squared length, with the same weights.", "Spins at the conduction edge: the band's two branches lie within 1 meV of each other. Near Γ they part by 2αk, with a linear coefficient α of 0.11 eV Å across [0 0 1] and next to nothing along it. The spins turn the opposite way to k as k goes round the point, in Dresselhaus's pattern. Their component along any one axis makes up at most 51% of their squared length, with each direction of k weighted by its splitting squared. Rashba's pattern makes up 0% of the spins' squared length, with the same weights."]}, "run_times": {"this_property": ["r²SCAN single point, 2 runs (8 atoms): 18 s (45 k-points) and 20 s (144 k-points) on 4 vCPUs (Intel Xeon).", "r²SCAN single point with band energies, 2 runs (8 atoms, 45 k-points): 14 s (bands at 8 k-points) and 23 s (bands at 51 k-points) on 4 vCPUs (Intel Xeon).", "r²SCAN+SOC single point with band energies (8 atoms, 45 k-points, with a search for the band edges over many further k-points): 41 s on 16 vCPUs (Intel Xeon).", "Together these used 16 vCPU-minutes."]}}